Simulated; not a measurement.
{"formula": "Bi2NiTiO6", "space_group": "P2_1/c", "property": "relaxed structure and formation energy", "method": {"name": "r²SCAN+U (U = 2.4 eV on Ni and 1.4 eV on Ti)", "program": "dft", "known_error": "On oxides and halides with a U in our tests, it missed measured formation enthalpies by 0.03 eV per atom and volumes by 1% on average. Its competing phases and elements may have used any of our builds. Put on one zero, their energies agreed within 0.13 meV per atom in nine of ten, but about one magnetic run in fifty ended in another state."}, "notes": ["A learned potential took the relaxation's first steps, and DFT finished it. No distortion of lower symmetry was looked for, except any that an order of spins or orbitals brings, so the crystal may be unstable against one.", "The values with spin–orbit coupling rest on a further run, with no atom moved and the spins started along c. All the others leave it out. In our tests on four compounds of Pb, formation energies lay 0.12 eV per atom below measured enthalpies on average without the coupling, and 0.03 below with it.", "The hull is built from a list of measured and predicted phases of these elements, in the same method. Most of those were relaxed by a learned potential and then loosely by DFT, which in a few left the potential's cell as it was.", "The energies of the metals with a U, and of O₂, F₂ and Cl₂, each have a shift that is fitted to measured formation enthalpies.", "A label such as O1 counts that element's sites, in the structure's order.", "The formation energy is relative to rhombohedral Bi, Ni's fitted energy, Ti's fitted energy and O₂'s fitted energy.", "Our list of phases has no other structure of this formula, so none was compared.", "Its gap is called direct or indirect in the zone of the magnetic cell, which is twice as large as the crystal's primitive cell and folds its bands.", "In our tests on oxides of divalent Mn or Ni, the gap in r²SCAN with a U was mostly too narrow, by up to 1.8 eV.", "With spin–orbit coupling a gap in r²SCAN+U is usually too narrow, so it needn't be nearer the real one than the gap without.", "r²SCAN+U can choose the wrong magnetic order, or give one to a crystal that really has none."], "caution": "Some of these results are doubtful; see the notes after them.", "values": {"formation_energy_eV_per_atom": -1.91, "energy_above_hull_meV_per_atom": 37, "band_gap_eV": 2.61, "gap_is_direct": false, "least_direct_gap_eV": 2.64, "density_g_per_cm3": 8.59, "volume_Å3_per_atom": 11.99, "magnetic_order": "antiferromagnetic", "kind_of_order_is_decided_in_this_method": true, "net_moment_μB_per_formula_unit": 0.0, "formation_energy_with_spin_orbit_eV_per_atom": -1.809, "band_gap_with_spin_orbit_eV": 2.27, "dimensions_of_bonding": 3, "is_polar": false, "nearest_neighbours_Å": {"Ti–O": 1.98, "Ni–O": 2.08, "Bi–O": 2.27}, "neighbours": {"Bi": "8 O at 2.27 to 2.72 Å [1 more O at 3.23 Å]", "Ni": "6 O (2 at 2.08, 2 at 2.10 and 2 at 2.11 Å) [NiO₆ octahedron]", "Ti": "6 O at 1.98 Å [TiO₆ octahedron]", "O1": "1 Ti at 1.98 Å, 1 Ni at 2.10 Å and 3 Bi (1 at 2.34, 1 at 2.67 and 1 at 2.69 Å)", "O2": "1 Ti at 1.98 Å, 1 Ni at 2.11 Å and 3 Bi (1 at 2.34, 1 at 2.68 and 1 at 2.72 Å)", "O3": "1 Ti at 1.98 Å, 1 Ni at 2.08 Å and 2 Bi at 2.27 and 2.46 Å"}, "shortest_distances_of_other_pairs_Å": {"Bi–Ni": 3.21, "Bi–Ti": 3.22, "Bi–Bi": 3.86, "Ni–Ti": 3.9}, "lowest_mixture_of_other_formulas": [{"formula": "Bi4Ti3O12", "space_group": "Aea2", "share_of_atoms": 0.594, "formation_energy_eV_per_atom": -2.321, "structure_is_from": "the Materials Project"}, {"formula": "Bi12TiO20", "space_group": "I23", "share_of_atoms": 0.206, "formation_energy_eV_per_atom": -1.561, "structure_is_from": "the Materials Project"}, {"formula": "NiO", "space_group": "Fm-3m", "share_of_atoms": 0.2, "formation_energy_eV_per_atom": -1.234, "structure_is_from": "the Materials Project"}], "energy_above_that_mixture_meV_per_atom": 37}, "structure": {"cell": {"a": 5.427, "b": 5.673, "c": 9.455, "beta": 124.51}, "sites": [["Bi", "4e", 0.2405, 0.0498, 0.7491], ["Ni", "2a", 0, 0, 0], ["Ti", "2d", 0.5, 0, 0.5], ["O", "4e", 0.1563, 0.1886, 0.4551], ["O", "4e", 0.2675, 0.7074, 0.4515], ["O", "4e", 0.3542, 0.0294, 0.2558]], "relaxed_in": "r²SCAN+U (U = 2.4 eV on Ni and 1.4 eV on Ti)", "before_relaxation": {"source": "a calculated one from the Alexandria database", "space_group": "P2_1/c", "cell": {"a": 5.467, "b": 5.728, "c": 9.516, "beta": 124.57}, "sites": [["Bi", "4e", 0.2382, 0.0546, 0.7485], ["Ni", "2a", 0, 0, 0], ["Ti", "2d", 0.5, 0, 0.5], ["O", "4e", 0.1562, 0.1888, 0.4544], ["O", "4e", 0.2649, 0.7082, 0.4497], ["O", "4e", 0.3549, 0.031, 0.2559]]}}, "notes_on_the_results": {"notes": ["Through its 8 O, Bi shares faces with 1 Ni and 1 Ti, edges with 4 Bi, 2 Ni and 2 Ti, and corners with 6 Bi, 1 Ni and 1 Ti. Through its 6 O, Ni shares faces with 2 Bi, edges with 4 Bi, and corners with 2 Bi and 6 Ti. Through its 6 O, Ti shares faces with 2 Bi, edges with 4 Bi, and corners with 2 Bi and 6 Ni.", "Occupations of the d shells' natural orbitals, out of 1 for each spin, with U = 2.4 eV on Ni and 1.4 eV on Ti: Ni, majority 1.00 × 3, 0.99 × 2 and minority 1.00, 0.99 × 2, 0.14 × 2; Ti, 0.29 × 2, 0.17 × 2, 0.16 in both spins.", "Its band edges weren't searched for again with spin–orbit coupling, so its gap with that may be too wide."]}, "run_times": {"relaxation_and_ground_state": ["The learned potential PET-OMat, first guess at the structure, which DFT may not use (20 atoms): 6 s on 4 vCPUs (AMD EPYC).", "r²SCAN+U single point, 6 runs (20 atoms): from 12 s (36 k-points, light settings) to 23 s (48 k-points, spin-polarised, light settings) on 4 vCPUs (AMD EPYC), summing to 1.8 min.", "r²SCAN+U single point, 10 runs (spin-polarised): from 11 s (20 atoms, 36 k-points, light settings) to 46 s (40 atoms, 96 k-points) on 16 vCPUs (AMD EPYC), summing to 3.4 min.", "r²SCAN+U relaxation (20 atoms, 36 k-points, spin-polarised, 7 steps): 21 s on 16 vCPUs (AMD EPYC).", "r²SCAN+U single point with band energies, 3 runs (40 atoms, spin-polarised): from 24 s (18 k-points, bands at 14 k-points) to 92 s (96 k-points, bands at 62 k-points) on 16 vCPUs (AMD EPYC), summing to 2.9 min.", "r²SCAN+U+SOC single point with band energies (40 atoms, 18 k-points, bands at 14 k-points): 50 s on 16 vCPUs (AMD EPYC).", "Together these used 2.1 vCPU-hours."]}}